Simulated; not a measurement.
{"formula": "C12H18Br2", "space_group": "P2_1/c", "property": "relaxed structure and formation energy", "method": {"name": "r²SCAN+rVV10", "program": "dft", "known_error": "On molecular and organic crystals with hydrogen in our tests, none with a Hubbard U, it put 14 formation energies 0.1 eV per atom below their measured enthalpies, and made volumes 5% too small, on average. Its competing phases and elements may have used any of our builds. Put on one zero, their energies agreed within 0.13 meV per atom in nine of ten, but about one magnetic run in fifty ended in another state."}, "notes": ["The hull is built from a list of measured and predicted phases of these elements, in the same method. Most of those were relaxed by a learned potential and then loosely by DFT, which in a few left the potential's cell as it was.", "The formation energy leaves out zero-point energy, which matters with so much hydrogen.", "The cohesive energy is relative to free atoms, and not to free molecules.", "An organic compound can lie far above the hull and still keep, since its bonds change only over high barriers.", "The groups are judged by their atoms' distances, and leave out bonds to metals.", "A label such as C1 counts that element's sites, in the structure's order.", "The formation energy is relative to graphite, H₂ molecules and solid Br₂.", "Our list of phases has no other structure of this formula, so none was compared.", "In a crystal of molecules, the gap in r²SCAN+rVV10 was typically 35 to 45% narrower than by G₀W₀ in our tests."], "structure": {"cell": {"a": 6.194, "b": 13.295, "c": 7.626, "beta": 113.37}, "sites": [["C", "4e", 0.0576, 0.1113, 0.0326], ["C", "4e", 0.1132, 0.5626, 0.3942], ["C", "4e", 0.1217, 0.601, 0.2103], ["C", "4e", 0.1706, 0.0486, 0.9257], ["C", "4e", 0.201, 0.6332, 0.5613], ["C", "4e", 0.2147, 0.1962, 0.1435], ["H", "4e", -0.0318, 0.5743, 0.0877], ["H", "4e", 0.1241, 0.6829, 0.2048], ["H", "4e", 0.1206, 0.252, 0.1912], ["H", "4e", 0.1273, 0.0829, 0.7852], ["H", "4e", 0.2656, 0.7065, 0.5425], ["H", "4e", 0.2788, 0.573, 0.1945], ["H", "4e", 0.2898, 0.2352, 0.0547], ["H", "4e", 0.3616, 0.0561, 1.0013], ["H", "4e", 0.3605, 0.1671, 0.2693], ["Br", "4e", 0.3832, 0.5868, 0.8187]], "relaxed_in": "r²SCAN+rVV10", "before_relaxation": {"source": "a measured one from the Crystallography Open Database", "space_group": "P2_1/c", "cell": {"a": 6.43, "b": 13.437, "c": 7.804, "beta": 113.55}, "sites": [["C", "4e", 0.0584, 0.1094, 0.037], ["C", "4e", 0.1117, 0.5607, 0.3976], ["C", "4e", 0.1277, 0.597, 0.2194], ["C", "4e", 0.1687, 0.048, 0.9342], ["C", "4e", 0.1906, 0.6329, 0.5588], ["C", "4e", 0.209, 0.1927, 0.149], ["H", "4e", 0.004, 0.575, 0.111], ["H", "4e", 0.128, 0.67, 0.214], ["H", "4e", 0.135, 0.235, 0.184], ["H", "4e", 0.137, 0.078, 0.811], ["H", "4e", 0.242, 0.692, 0.543], ["H", "4e", 0.281, 0.568, 0.221], ["H", "4e", 0.296, 0.223, 0.082], ["H", "4e", 0.319, 0.052, 0.993], ["H", "4e", 0.32, 0.172, 0.255], ["Br", "4e", 0.3637, 0.5903, 0.8111]]}}, "values": {"formation_energy_eV_per_atom": -0.074, "energy_above_hull_meV_per_atom": 120, "cohesive_energy_eV_per_atom": 4.37, "band_gap_eV": 4.67, "gap_is_direct": true, "least_direct_gap_eV": 4.67, "density_g_per_cm3": 1.86, "volume_Å3_per_atom": 9.01, "magnetic_order": "none", "covalent_groups_of_non_metals_per_formula_unit": {"C12H18Br2": 1}, "dimensions_of_bonding": 0, "is_polar": false, "nearest_neighbours_Å": {"C–H": 1.08, "C–C": 1.5, "C–Br": 1.94}, "neighbours": {"C1 and C2": "4 C at 1.50 to 1.52 Å", "C3 and C6": "3 H at 1.09 Å and 1 C at 1.51 Å", "C4": "2 H at 1.10 Å (106° apart) and 2 C at 1.52 Å (C–C–C 119°)", "C5": "1 H at 1.08 Å, 2 C at 1.50 Å (C–C–C 61°) and 1 Br at 1.94 Å", "H1, H2, H3, H4, H5, H6, H7, H8 and H9": "1 C at 1.08 to 1.10 Å", "Br": "1 C at 1.94 Å"}, "lowest_mixture_of_other_formulas": [{"formula": "CH4", "space_group": "I-43m", "share_of_atoms": 0.625, "formation_energy_eV_per_atom": -0.258, "structure_is_from": "the Materials Project"}, {"formula": "C", "share_of_atoms": 0.25}, {"formula": "HBr", "space_group": "Cmc2_1", "share_of_atoms": 0.125, "formation_energy_eV_per_atom": -0.264, "structure_is_from": "the Materials Project"}], "energy_above_that_mixture_meV_per_atom": 120}, "measured": ["Measured at 298 K: a = 6.430 Å, b = 13.437 Å, c = 7.804 Å and β = 113.55° (Lynch et al., Acta Crystallographica C, 1994; COD 2010161). The relaxed volume is 6.7% smaller. In the measured cell, the relaxed fractional coordinates put every atom but H within 0.13 Å of its measured place, and every H within 0.27 Å. A measured place of H is often rough, above all where it was found with X-rays, which hardly see H and put it too near the atom that it is bonded to."], "notes_on_the_results": {"notes": ["DFT reaches this structure both by itself and after a learned potential has taken the relaxation's first steps. No distortion of lower symmetry was looked for, except any that an order of spins or orbitals brings, so the crystal may be unstable against one.", "Its volume ends 7% smaller than in the measured structure from which it began. The calculation leaves out thermal and zero-point expansion.", "The strongest bonds, judged by their lengths, form separate C₁₂H₁₈Br₂ groups, and the shortest contact between those is H–H at 2.28 Å. Between atoms other than H it is Br–Br at 3.45 Å.", "No moments survive from a start with parallel spins.", "The band gap is direct, at a point near k = (0.01, 0, 0.44). Here k is in the reciprocal axes of the conventional cell."]}, "run_times": {"relaxation_and_ground_state": ["The learned potential PET-MAD, first guess at the structure, which DFT may not use (64 atoms): 29 s on 4 vCPUs (AMD EPYC).", "r²SCAN+rVV10 single point, 2 runs (64 atoms, 18 k-points, spin-polarised): 14 to 17 s each on 16 vCPUs (AMD EPYC).", "r²SCAN+rVV10 relaxation, 4 runs (64 atoms): from 16 s (12 k-points, 6 steps) to 25 s (18 k-points, 12 steps) on 16 vCPUs (AMD EPYC), summing to 76 s.", "r²SCAN+rVV10 single point with band energies, 3 runs (64 atoms, 18 k-points): from 12 s (bands at 40 k-points) to 21 s (bands at 55 k-points) on 16 vCPUs (AMD EPYC), summing to 48 s.", "Together these used 43 vCPU-minutes."]}}